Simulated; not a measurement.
{"formula": "CH6N2O3", "space_group": "Pbcn", "property": "spin–orbit splittings at the band edges", "method": {"name": "r²SCAN with spin–orbit coupling", "program": "dft", "known_error": "In our tests on 11 semiconductors with no atom heavier than tellurium, r²SCAN's split-off energies were typically 5% under the measured ones (in Carrier and Wei, arXiv:cond-mat/0403409), while its gaps are usually too narrow, and its spin splittings have had only one test against measurement (Sakano et al., arXiv:1205.3005)."}, "notes": ["The bands, and so the gap, were made self-consistent with spin–orbit coupling, with no atom moved.", "The crystal has an inversion, which with time reversal keeps every level twofold, so no band's spins are split.", "Coordinates of k are in the reciprocal axes of the conventional cell.", "The remaining notes are on the crystal's structure and ground state.", "In a crystal of molecules, the gap in r²SCAN+rVV10 was typically 35 to 45% narrower than by G₀W₀ in our tests."], "structure": {"cell": {"a": 4.781, "b": 12.738, "c": 6.418}, "sites": [["C", "4c", 0, 0.1237, 0.25], ["H", "8d", 0.1944, 0.2569, 0.1431], ["H", "8d", 0.1689, 0.3626, 0.553], ["H", "8d", 0.2388, 0.4559, 0.1896], ["O", "4c", 0, 0.0241, 0.25], ["O", "8d", 0.0835, 0.405, 0.1559], ["N", "8d", 0.1857, 0.1774, 0.136]], "relaxed_in": "r²SCAN+rVV10", "starting_structure": "a measured one from the Crystallography Open Database"}, "values": {"r²SCAN_gap_without_the_coupling_eV": 5.33, "r²SCAN_gap_with_the_coupling_eV": 5.33, "valence_top_at": "Γ", "conduction_bottom_at": "near k = (0.17, 0, 0.31)", "valence_spin_splitting_meV": 0, "valence_spin_splitting_coefficient_α_eV_Å": 0, "conduction_spin_splitting_meV": 0, "conduction_spin_splitting_coefficient_α_eV_Å": 0}, "ground_state": {"method": "r²SCAN+rVV10", "program": "dft", "energy_above_hull_meV_per_atom": 275, "magnetic_order": "none"}, "notes_on_the_results": {"notes": ["Without the coupling, neither edge is a threefold level that lies clear of the other bands, so no split-off energy is given.", "The remaining notes are on the crystal's structure and ground state.", "Its volume ends 6% smaller than in the measured structure from which it began. The calculation leaves out thermal and zero-point expansion."]}, "run_times": {"this_property": ["r²SCAN single point (48 atoms, 24 k-points): 12 s on 4 vCPUs (Intel Xeon).", "r²SCAN single point (48 atoms, 96 k-points): 17 s on 16 vCPUs (Intel Xeon).", "r²SCAN single point with band energies, 5 runs (48 atoms, 24 k-points): from 6 s (bands at 10 k-points) to 81 s (bands at 37 k-points) on 16 vCPUs (Intel Xeon), summing to 2.0 min.", "r²SCAN+SOC single point with band energies (48 atoms, 24 k-points, with a search for the band edges over many further k-points): 35 s on 16 vCPUs (Intel Xeon).", "Together these used 47 vCPU-minutes."]}}